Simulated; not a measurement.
{"formula": "LuNi2B2C", "space_group": "I4/mmm", "property": "relaxed structure and ground state", "method": {"name": "PBE+D3", "program": "dft", "in_general": "The crystal is relaxed with density functional theory in a plane-wave PAW code, using PBE+D3, with spin. That is PBE, a GGA functional, with the D3(BJ) correction for dispersion forces. DFT starts from a learned potential's guess (PET-MAD or PET-OMat) where that lies near the starting structure, and from the starting structure too where the guess goes far. A few collinear magnetic orders are tried wherever a moment survives, and the relaxation keeps the starting symmetry unless such an order lowers it. All this is at 0 K, for perfectly ordered crystals, without zero-point energy, spin–orbit coupling or a Hubbard U."}, "structure": {"cell": {"a": 3.438, "c": 10.473}, "sites": [["Lu", "2a", 0, 0, 0], ["Ni", "4d", 0, 0.5, 0.25], ["B", "4e", 0, 0, 0.3583], ["C", "2b", 0, 0, 0.5]], "relaxed_in": "PBE+D3", "starting_structure": "a calculated one from the Materials Project", "before_relaxation": {"space_group": "I4/mmm", "cell": {"a": 3.466, "c": 10.546}, "sites": [["Lu", "2a", 0, 0, 0], ["Ni", "4d", 0, 0.5, 0.25], ["B", "4e", 0, 0, 0.359], ["C", "2b", 0, 0, 0.5]]}}, "values": {"volume_Å3_per_atom": 10.32, "density_g_per_cm3": 8.75, "formation_energy_eV_per_atom": -0.518, "band_gap_eV": 0.0, "magnetic_order": "none"}, "notes_on_the_results": {"notes": ["Relaxed LuNi₂B₂C: space group I4/mmm, 6 atoms in the primitive cell, 10.32 Å³ per atom, 8.75 g/cm³", "Neighbours: Lu has 4 C at 2.43 Å, 8 B at 2.85 Å, 8 Ni at 3.13 Å and 4 Lu at 3.44 Å. Ni has 4 B at 2.06 Å, 4 Ni at 2.43 Å and 4 Lu at 3.13 Å [NiB₄ tetrahedron]. B has 1 C at 1.48 Å and 4 Ni at 2.06 Å. C has 2 B at 1.48 Å (180° apart) and 4 Lu at 2.43 Å.", "Formation energy: −0.518 eV per atom, from hcp Lu (space group P6_3/mmc), ferromagnetic fcc Ni (space group Fm-3m), α-rhombohedral B (space group R-3m) and graphite (space group P6_3/mmc).", "Magnetism: no moments. No lower state came from starting with parallel or opposed spins.", "Band gap (PBE+D3): none, so it is a metal. The density of states at the Fermi level, averaged over about 0.1 eV, is 0.56 per eV per atom."]}, "run_times": {"this_calculation": ["PBE+D3 single point, 11 runs: from 4 s (6 atoms, 512 k-points, light settings) to 25 s (12 atoms, 256 k-points, spin-polarised, light settings) on 4 vCPUs, summing to 2.5 min.", "PBE+D3 relaxation (6 atoms, 800 k-points, 6 steps): 29 s on 4 vCPUs (AMD EPYC).", "PBE+D3 single point with band energies (6 atoms, 800 k-points, bands at 278 k-points): 9 s on 4 vCPUs (AMD EPYC).", "s-dftd3, D3 dispersion energies at several volumes (6 atoms): 1 s on 4 vCPUs (AMD EPYC).", "Together these used 12 vCPU-minutes."]}}